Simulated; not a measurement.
{"formula": "TiV2Ru", "space_group": "F-43m", "property": "magnetocrystalline anisotropy and orbital moments", "method": {"name": "r²SCAN with spin–orbit coupling, by second variation with a local stand-in for r²SCAN's exchange–correlation kernel in the spins' response", "program": "dft", "known_error": "We haven't tested its orbital moments against measurements."}, "notes": ["Orbital moments are means over a site's atoms, within atomic spheres, in second variation, and positive where parallel to the atom's spin.", "The finest k-mesh has 729 points, with 44 empty bands and a smearing of 0.1 eV.", "The remaining notes are on the crystal's structure and ground state.", "r²SCAN can give a metal moments that are too large, or that the real one lacks, and can choose the wrong order.", "r²SCAN's large moments on V made several metals' volumes over 5% too large in our tests."], "values": {"anisotropy_constant_MJ_per_m3": null, "spin_magnetisation_T": 0.34, "orbital_moments_μB": {"spins along a": {"Ti": -0.004, "V1": -0.01, "V2": -0.01, "Ru": 0.004}}}, "structure": {"cell": {"a": 6.094}, "sites": [["Ti", "4a", 0, 0, 0], ["V", "4b", 0.5, 0.5, 0.5], ["V", "4c", 0.25, 0.25, 0.25], ["Ru", "4d", 0.75, 0.75, 0.75]], "relaxed_in": "r²SCAN", "starting_structure": "a calculated one from the Open Quantum Materials Database"}, "ground_state": {"method": "r²SCAN", "program": "dft", "energy_above_hull_meV_per_atom": 76, "magnetic_order": "ferrimagnetic"}, "notes_on_the_results": {"notes": ["In the calculated order, spins are opposed in all of the V1–V2 pairs at 2.64 Å. An element's sites are numbered as they come in the structure. The real crystal's pattern can be another.", "Spin–orbit coupling is added to the collinear state by second variation. In r²SCAN the spin moments within atomic spheres are Ti 0.13, V1 −0.61, V2 1.65, Ru 0.19 μB.", "The crystal and its order are cubic, so to second order in the coupling no direction is favoured. The fourth-order constant that is left isn't calculated. In a metal it is usually some hundredths of a MJ/m³, but can be much more where an atom has a large orbital moment."]}, "run_times": {"this_property": ["r²SCAN single point with force-theorem magnetic anisotropy (4 atoms, 9×9×9 k-mesh, spin-polarised): 34 s on 4 vCPUs (Intel Xeon)."]}}